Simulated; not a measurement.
{"formula": "Ca3Ni2Cu2P4", "space_group": "P-3m1", "property": "Bader charges", "method": {"name": "r²SCAN, with Bader's analysis of the density", "program": "our DFT code", "known_error": "In our tests on over 100 crystals, our DFT code's and VASP's mean charges of an element differed by 0.01 e in the median, and by about 0.3 e at most, in perchlorates, where our DFT code's match a calculation with all the electrons."}, "notes": ["Sites are numbered by element in the order of the structure's list, and are given only where an element's atoms differ by 0.05 e or more.", "A Bader charge is not an oxidation state: in a salt it's usually smaller, and in an alloy it also counts how the atoms share the space.", "Our own script averages the atoms' charges, and gives any maximum of the density on a bond between two like atoms of a non-metal or metalloid to those atoms.", "Electrons between the atoms, as in an electride, count as an atom's unless the density has a maximum there."], "structure": {"cell": {"a": 3.881, "c": 14.601}, "sites": [["Ca", "1a", 0, 0, 0], ["Ca", "2c", 0, 0, 0.2816], ["Ni", "2d", "1/3", "2/3", 0.4448], ["Cu", "2d", "1/3", "2/3", 0.8577], ["P", "2d", "1/3", "2/3", 0.1383], ["P", "2d", "1/3", "2/3", 0.5935]], "relaxed_in": "r²SCAN", "starting_structure": "a calculated one from the Open Quantum Materials Database"}, "values": {"mean_charges_e": {"Ca": 1.42, "Ni": 0.12, "Cu": -0.12, "P": -1.06}, "charges_of_unlike_sites_e": {"P1": -1.25, "P2": -0.87}, "mean_basin_volumes_Å3": {"Ca": 13.1, "Ni": 13.7, "Cu": 15.7, "P": 23.2}}, "ground_state": {"method": "r²SCAN", "program": "our DFT code", "energy_above_hull_meV_per_atom": 50, "magnetic_order": "none"}, "run_times": {"this_property": ["Our DFT code, r²SCAN single point with Bader charges (11 atoms, 676 k-points): 34 s on 4 vCPUs (AMD EPYC)."]}}